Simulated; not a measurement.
{"film": "Ru", "face": "Ru(0001)", "precursor": "Ru(PF3)5", "co_reactants": ["(CH3)3CNH2"], "about": "A calculated cycle of thermal atomic layer deposition (ALD), in growth on one face of the film itself, so it says nothing of nucleation on another material. Its values are calculated, and use a measurement only where they say so. The precursor and the process may never have been tried, and volatility wasn't calculated. * marks an adsorbed species, (g) a gas and (s) a solid. Formulas show which atoms are joined, and no multiple bonds.", "caveat": "In rev-vdW-DF2's tests of this slab with Cl, CO and an adatom, a finer k-mesh than the energies' moved an energy of adsorption by up to 0.01 eV (0.5%), a wider cell (where the site was the same) by 0.01 eV (0.6%), and more held layers by 0.07 eV (3.3%), where the percentages are of those energies' mean size.", "series": ["Thermal ALD on Ru(0001) with (CH3)3CNH2, in which the metal's precursor changes", "Thermal ALD on Ru(0001) from Ru(PF3)5, in which the co-reactant changes", "Thermal ALD from Ru(PF3)5 and (CH3)3CNH2, in which the film or its face changes"], "conditions": "Ru(PF3)5 at 10 Pa for 2 s, then (CH3)3CNH2 at 100 Pa for 10 s, each followed by 5 s in vacuum.", "method": {"slab": "The slab was cut from the crystal at rev-vdW-DF2's lattice (a = 2.711, c = 4.276 Å), and is 6.4 Å thick, with its lowest 50% of atoms held.", "dft": "Plane-wave PAW DFT in our DFT code. Each adsorbed fragment and each step was calculated alone on a slab about 11 to 14 Å wide. Learned potentials proposed poses and paths, and rev-vdW-DF2 gave the structures and the adsorbates' harmonic vibrations. r²SCAN+rVV10, optB88-vdW and RPBE are single points on those. optB88-vdW is close kin to rev-vdW-DF2, so their agreement shows little. RPBE has no dispersion, and can leave a molecule unbound on those structures, which acts as a false barrier to its landing, so its kinetics means little for bulky precursors.", "network": "The steps were listed by rule: the loss of each ligand, the scissions of small fragments, chosen transfers of H and of ligands, and the ways to volatile products. A step outside that list may be faster. A metal complex or silane that any of our cycles doses is taken only in the pose in which it lands, even where a step makes it on the face. Some have a form that is lower by 0.2 to about 2 eV, so such a step can be far too slow. A larger ligand breaks down only by the one or two routes that a rough search with the learned potential PET-MAD found easiest, and takes H in one order. That choice matters: for one Ru precursor, adding other cycles' carbon fragments cut the growth 7 to 600 times, and the precursor's own deposition thousands of times.", "rates": "Harmonic transition-state theory, on the adsorbates' own modes less a saddle's lowest, with those under 50 cm⁻¹ raised to that, and ideal gases with their full entropy. There's no tunnelling, and equivalent paths count once. Diffusion and a molecule's landing in its adsorbed state are assumed to have no barrier. An atom joins or leaves a solid, with no barrier, as a bare adatom. On a flat face a lone one usually lies well above the solid, so the last ligand may leave more easily at a real step or island. A metal atom can also do so with one of the face's O, as at a kink, and in a further run with one halogen. Either can give etching, which may or may not be real. Where DFT's layers of a compound film's own elements, or of Al or Zn, gather into islands, atoms also pass straight between those and the solids, which can speed etching as well as growth, though a step's values are a lone adatom's. Other atoms first have to leave theirs.", "simulation": "Our own mean-field rate equations, with 15 sites a nm² and nothing fitted to measurements, ran from the clean face for up to 100 cycles. Residues can go on building up for thousands, so even a growth that isn't marked as still changing may later fall, or stop. By-products never return, one with a metal, Si or B but no C or H leaves no faster than its vapour pressure in that functional allows (where it isn't also a reactant, and the calculated solids and 100 Pa of O2 can make it up; RPBE's is often many powers of ten above the others', and can give false etching), and the face keeps its structure. In a cycle, residues stay on top and block the face, and a solid that their chemical potentials favour is only noted. The precursor was also run by itself, on the steps that all its cycles on this face share, and once more with its metal's carbides, nitrides, oxides and phosphides free to grow and one atomic layer of the film within reach. Any carbon of its own can also become graphite, with no barrier, in a third such run, and in no other. In those three its own O, and its N except on a nitride, are crowded as its other fragments are. No other solid has a surface of its own, so the model can miss the growth of an oxide that ends a real window. The cycles ended sooner only where they repeated exactly, or were very slow to integrate. Any others are marked as still changing if their deposit varied by over 5% plus 0.005 atoms a nm² in the last 30, unless they swing. A swing's mean can depend on the time steps. Bare foreign adatoms that are under 1e-20 a site name no solid, unless the face also holds islands of them, or bare carbon chains.", "crowding": "A fragment's binding weakens as in DFT's layers of it, or of one with the same two or more atoms other than H, and steeply beyond the densest, which a small cell can make too sharp for a large ligand. Any other, and NH3, is raised by the layer's spreading pressure times its van der Waals footprint, and if it's volatile by at most its binding. Any attraction in DFT's layers is left out, unless single atoms gather into islands. A gas with a calculated vapour pressure counts as volatile above 1e-4 Pa, a sharp switch that can itself start or stop the growth. Only this cycle's own layers lend their curves, so another cycle on this face may crowd the same fragment differently. A molecule that may lie on top of the layer takes almost no room, so one that evaporates slowly can pile up past a layer. A metal complex's saddle is raised as its reactants are, and any other by the mean of its two sides. There are no hydrogen bonds between unlike species, so NH3 and H2O are hindered too much. In 5678 of our rev-vdW-DF2 calculations of a fragment or a saddle in a layer of another, made after this rule was chosen, the mean rise was 0.52 eV, and 0.80 eV by this rule, whose mean error was 0.50 eV (77% of the rises' mean size). 40% of those layers were of O, CO, Cl or F, and 75% on pure metals. A full layer can jam, since a step's products need their whole size in it, which can give a false lack of growth. Growth can be very sensitive to those sizes: making one residue 7% smaller cut one cycle's a hundredfold, and giving fragments that differ only in H their own sizes, in place of one, moved some onsets by over 200 K, in several functionals alike. The model also assumes that H crowds only H, that bare metal atoms crowd only each other, that a co-reactant's own O, N, halogen, Si, B, Al or Zn species crowd only each other (but for O beside a halide or oxide precursor), and that all the rest crowd each other. In DFT's layers those groups do crowd each other. The assumption stands in for a real layer's defects and for reactions on top of it, so the groups' amounts can add up to more than a real face holds. One further run has a single group. Where a layer was calculated in two cells, and its lone fragment binds more strongly in the wider one than in the narrower, that gain is left out, as is any smaller repulsion."}, "checks_against_measurements": ["This model missed our pass mark against published processes (70% of each outcome right, and temperatures within 50 K, better than guessing their median and 75% in order). So did an earlier version, whose cases guided its changes. It ran at its own doses, on flat faces, and is fitted to no case, but wasn't built blind to any. Growth counted, self-limited or not, at any temperature that the paper tried, unless one foreign solid stayed favoured. The figures are rev-vdW-DF2's. Its new cases are too few for a pass. Of 6 processes that grew the metal, it grew it in 3, but all of those are just old cases with one more dose. In 6 that grew an oxide or a nitride, it grew no metal, but nothing else either. For 7 precursors, its temperatures of decomposition were a mean 219 K from the published ones (42% of the absolute temperature; +162 K with its sign), or 120 K (23%; +40 K) if their carbon can become graphite, against 85 K for guessing their median. Many of the published ones are only upper bounds, and one is disputed. On the old cases, which are no test of the changes, it grew the metal in 19 of the 24 that did (RPBE in 4, and rev-vdW-DF2 in 2 if every adsorbate crowds every other), and wrongly in 3 of the 11 that didn't. It was off by 78 K (16%; +58 K) in 18 lowest reported temperatures of growth, against 47 K for guessing, and by 267 K (50%; +255 K) in 8 of decomposition, or 126 K (24%; +37 K) with graphite, against 86 K. Temperatures outside 50 to 650 °C count as those ends, and without graphite 9 of the 15 precursors didn't decompose below 650 °C. Most of the processes that grew the metal burn the ligands of Ru, Rh or Ir, and none confirms the model's growth from a chloride, or of a silicide or an aluminide.", "Against the tabulated enthalpies of 26 whole reactions of 12 precursors (halides, carbonyls and RuO₄), for each molecule of precursor, the mean absolute error was 1.57 eV (47% of the mean size) in rev-vdW-DF2, 1.59 (47%) in r²SCAN+rVV10, 1.94 (57%) in optB88-vdW and 1.76 (52%) in RPBE. Every one was too far uphill in every method, so the methods' spread doesn't show this error. VASP repeated three of them in all but RPBE, and was a further 0.05 to 0.36 eV uphill (2% to 13% of the error). In rev-vdW-DF2, 93 differences between them of over 0.3 eV (5.1 on average) were 15% off, and 95% had the right sign. So rev-vdW-DF2 missed our pass mark (0.5 eV and 15%). For 3 that burn two precursors' ligands, the mean absolute error was 5.53 eV (8.9% of the mean size) in rev-vdW-DF2, 4.46 (7.1%) in r²SCAN+rVV10, 5.67 (9.1%) in optB88-vdW and 4.88 (7.8%) in RPBE. So rev-vdW-DF2 missed our pass mark (the same).", "Against 15 barriers of small molecules on Ru, Rh, Ir and NiAl, derived from measurements (three are those of functionals that match molecular beams, one of them RPBE), the mean absolute error was 0.41 eV (46% of the mean size) in rev-vdW-DF2, 0.50 (55%) in r²SCAN+rVV10, 0.35 (39%) in optB88-vdW and 0.16 (18%) in RPBE. On average rev-vdW-DF2 put the 7 from the gas 0.56 eV (77%) too low, the 5 splittings on the surface 0.29 eV (31%) too low and the 3 recombinations 0.28 eV (22%) too high. In rev-vdW-DF2, 29 differences between them of over 0.2 eV (0.87 on average) were 58% off, and 86% had the right sign. So rev-vdW-DF2 missed our pass mark (0.2 eV and 25%, with differences under 50% off and 85% right in sign). RPBE met it. Trends between faces are barely tested. No measured case had a halogen, a precursor or a large ligand, or was on Mo or a silicide.", "Against 9 binding energies of H, O and small molecules on Ru, Rh and Ir, derived from measurements, the mean absolute error was 0.33 eV (29% of the mean size) in rev-vdW-DF2, 0.49 (43%) in r²SCAN+rVV10, 0.33 (29%) in optB88-vdW and 0.29 (25%) in RPBE. In rev-vdW-DF2, all of them were too strong. RPBE's error is mostly that of NH₃ and two alkanes, which it binds too weakly or not at all. In rev-vdW-DF2, 7 differences between them of over 0.2 eV (0.61 on average) were 25% off, and 100% had the right sign. So rev-vdW-DF2 missed our pass mark (0.2 eV and 25%, with differences under 50% off and 85% right in sign). Trends between faces are barely tested. No measured case had a halogen, a precursor or a large ligand, or was on Mo or a compound."], "this_network": {"fragments": 72, "steps": {"with a saddle": 104, "dropped, since a fragment of theirs falls apart by itself": 1}, "layers": 14}, "how_steps_are_given": "Each functional's list is the reaction energy and the barrier (electronic, in eV), and log10 of the rate constant per second at 200, 300 and 400 °C. All are for the bare face, and count from reactants that lie apart, so crowding changes them. A rate is the constant times each reactant's coverage, and a landing's is for one site at its dose's pressure. The bonds and the prefactor are rev-vdW-DF2's, and the prefactor goes with the electronic barrier at 300 °C. The lists of fastest steps rank only scissions, chosen transfers and desorption, and not additions or most other reverse steps, which may be faster.", "cycle": {"simulation": "rev-vdW-DF2's at 400 °C", "outcome": "no growth of Ru, with solid C favoured", "route": "A closed route for one unit of film, which doesn't run at any useful rate. It's pieced together from the commonest steps in any of that simulation's cycles, with a preference for taking up a co-reactant and for ordinary by-products.", "net": {"reaction": "Ru(PF3)5(g) + 5 (CH3)3CNH2(g) → Ru(s) + 5 CH3CCH(g) + 5 HCN(g) + 5 PH3(g) + 15 HF(g)", "electronic energy, and free energy at 200, 300 and 400 °C with each gas at 1 bar, in eV": {"rev-vdW-DF2": [36.53, 15.63, 11.9, 8.17], "r²SCAN+rVV10": [40.32, 19.43, 15.69, 11.96], "optB88-vdW": [36.34, 15.44, 11.71, 7.98], "RPBE": [30.88, 9.98, 6.25, 2.52]}, "agreement": "The functionals agree on the sign at 300 °C, where they differ by up to 9.44 eV, or 83% of its mean size.", "by_other_methods": {"about": "Enthalpy at 298 K, partly from measurement. The gases and the solid's free atoms are in each method, in Gaussians, with rev-vdW-DF2's vibrations. The atoms condense by their elements' measured enthalpies of sublimation (CRC Handbook, 2000), and a compound forms from its elements in rev-vdW-DF2. It has no spin–orbit coupling, whose lowering of a heavy atom would put deposition further downhill. No rate or simulation uses it. Against the tabulated enthalpies of 12 reductions of gaseous halides and oxides by H₂, the mean absolute error was 0.46 eV (20% of the mean size) in ωB97M-V, 0.55 (23%) in ωB97M(2) and 0.35 (15%) in CCSD(T). So ωB97M-V missed our pass mark (0.5 eV and 15%). On the 26 reactions by which the slabs' methods were checked, the mean absolute error was 0.72 eV (21% of the mean size) in ωB97M-V, 0.85 (25%) in ωB97M(2) and 0.32 (9.4%) in CCSD(T). On the 3 that burn ligands, the mean absolute error was 1.68 eV (2.7% of the mean size) in ωB97M-V, 1.68 (2.7%) in ωB97M(2) and 0.32 (2.1%) in CCSD(T) (on the 1 that gave a value). No scored case had Rh or Ir.", "enthalpy_at_25_°C_eV": {"CCSD(T)": 32.02, "ωB97M-V": 33.67, "ωB97M(2)": 33.48}}}, "doses": [{"dose": "Ru(PF3)5", "sum": "Ru(PF3)5(g) + 10 P* → Ru(s) + 15 PF*", "steps": [{"step": "Ru(PF3)5(g) → Ru(PF3)5*", "rev-vdW-DF2": [-0.51, 0.0, 3.5, 2.9, 2.4], "r²SCAN+rVV10": [-0.79, 0.0, 3.5, 3.5, 3.5], "optB88-vdW": [-0.74, 0.0, 3.5, 3.5, 3.5], "RPBE": [0.42, 0.42, -6.3, -5.2, -4.5]}, {"step": "Ru(PF3)5* → Ru(PF3)4* + PF3*", "rev-vdW-DF2": [-2.85, 0.44, 6.7, 7.5, 8.1], "r²SCAN+rVV10": [-3.44, 0.15, 9.8, 10.0, 10.2], "optB88-vdW": [-2.67, 0.4, 7.1, 7.8, 8.3], "RPBE": [-1.14, 1.64, -6.1, -3.1, -1.0], "bonds_at_the_saddle": "Ru–P 2.33 Å", "log10_prefactor": 11.4}, {"step": "Ru(PF3)4* → Ru(PF3)3* + PF3*", "rev-vdW-DF2": [-1.27, 0.03, 11.9, 11.9, 11.9], "r²SCAN+rVV10": [-1.18, 0.01, 12.0, 12.1, 12.1], "optB88-vdW": [-1.29, 0.05, 11.7, 11.7, 11.8], "RPBE": [-1.86, 0.07, 11.4, 11.5, 11.6], "bonds_at_the_saddle": "Ru–P 2.37 Å", "log10_prefactor": 12.2}, {"step": "Ru(PF3)3* → Ru(PF3)2* + PF3*", "rev-vdW-DF2": [-0.15, 0.42, 8.2, 8.9, 9.5], "r²SCAN+rVV10": [-0.29, 0.38, 8.6, 9.3, 9.8], "optB88-vdW": [-0.1, 0.4, 8.3, 9.0, 9.6], "RPBE": [0.03, 0.57, 6.5, 7.5, 8.3], "bonds_at_the_saddle": "Ru–P 3.30 Å", "log10_prefactor": 12.6}, {"step": "Ru(PF3)2* → Ru(PF3)* + PF3*", "rev-vdW-DF2": [-0.6, 8.4, 9.1, 9.6], "r²SCAN+rVV10": [-0.61, 0.47, 7.4, 8.3, 8.9], "optB88-vdW": [-0.58, 0.35, 8.8, 9.4, 9.9], "RPBE": [-0.52, 0.31, 9.1, 9.7, 10.1], "bonds_at_the_saddle": "Ru–P 3.33 Å", "log10_prefactor": 12.5}, {"step": "Ru(PF3)* → Ru* + PF3*", "rev-vdW-DF2": [-0.04, 0.44, 8.1, 8.9, 9.5], "r²SCAN+rVV10": [0.0, 0.52, 7.3, 8.3, 8.9], "optB88-vdW": [-0.04, 0.46, 7.9, 8.8, 9.4], "RPBE": [-0.13, 0.47, 7.9, 8.7, 9.3], "bonds_at_the_saddle": "Ru–F 3.34 Å", "log10_prefactor": 12.8}, {"step": "PF3* → PF2* + F*", "times": "5", "rev-vdW-DF2": [-0.05, 0.91, 3.2, 4.9, 6.1], "r²SCAN+rVV10": [-0.09, 0.92, 3.1, 4.8, 5.9], "optB88-vdW": [-0.01, 0.94, 2.9, 4.6, 5.8], "RPBE": [0.13, 1.07, 1.5, 3.5, 4.9], "bonds_at_the_saddle": "F–P 2.11 Å", "log10_prefactor": 12.9}, {"step": "PF2* → PF* + F*", "times": "5", "rev-vdW-DF2": [-0.2, 0.62, 6.5, 7.6, 8.4], "r²SCAN+rVV10": [-0.28, 0.7, 5.6, 6.9, 7.8], "optB88-vdW": [-0.19, 0.62, 6.5, 7.7, 8.5], "RPBE": [-0.06, 0.73, 5.4, 6.7, 7.6], "bonds_at_the_saddle": "P–F 2.14 Å", "log10_prefactor": 13.1}, {"step": "F* + P* → PF*", "times": "10", "rev-vdW-DF2": [-0.04, 0.83, 4.2, 5.7, 6.8], "r²SCAN+rVV10": [0.04, 1.0, 2.3, 4.2, 5.5], "optB88-vdW": [0.01, 0.83, 4.1, 5.7, 6.8], "RPBE": [-0.21, 0.77, 4.8, 6.3, 7.3], "bonds_at_the_saddle": "F–P 2.16 Å", "log10_prefactor": 13.0}, {"step": "Ru* → Ru(s)", "reaction_energy_eV": {"rev-vdW-DF2": -1.34, "r²SCAN+rVV10": -1.37, "optB88-vdW": -1.26, "RPBE": -1.24}}]}, {"dose": "(CH3)3CNH2", "sum": "5 (CH3)3CNH2(g) + 15 PF* → 5 CH3CCH(g) + 5 HCN(g) + 5 PH3(g) + 15 HF(g) + 10 P*", "steps": [{"step": "(CH3)3CNH2(g) → (CH3)3CNH2*", "times": "5", "rev-vdW-DF2": [-1.44, 0.0, 5.0, 4.9, 4.9], "r²SCAN+rVV10": [-1.65, 0.0, 5.0, 4.9, 4.9], "optB88-vdW": [-1.48, 0.0, 5.0, 4.9, 4.9], "RPBE": [-0.3, 0.0, 3.5, 3.1, 2.9]}, {"step": "(CH3)3CNH2* → CH3C(CH2)(CH3)NH2* + H*", "times": "5", "rev-vdW-DF2": [-0.31, 0.57, 7.8, 8.6, 9.2], "r²SCAN+rVV10": [-0.42, 0.56, 7.9, 8.7, 9.3], "optB88-vdW": [-0.15, 0.69, 6.5, 7.5, 8.3], "RPBE": [0.06, 0.85, 4.8, 6.2, 7.1], "bonds_at_the_saddle": "C–H 1.55 Å", "log10_prefactor": 13.6}, {"step": "CH3C(CH2)(CH3)NH2* → CH3C(CH)(CH3)NH2* + H*", "times": "5", "rev-vdW-DF2": [-0.33, 0.34, 10.5, 11.0, 11.4], "r²SCAN+rVV10": [-0.37, 0.36, 10.3, 10.9, 11.2], "optB88-vdW": [-0.25, 0.38, 10.1, 10.7, 11.1], "RPBE": [-0.23, 10.0, 10.6, 11.0], "bonds_at_the_saddle": "C–H 1.64 Å", "log10_prefactor": 14.0}, {"step": "CH3C(CH)(CH3)NH2* → CH3C(C)(CH3)NH2* + H*", "times": "5", "rev-vdW-DF2": [-0.56, 0.24, 11.4, 11.7, 11.9], "r²SCAN+rVV10": [-0.64, 0.22, 11.5, 11.8, 12.0], "optB88-vdW": [-0.51, 0.27, 11.0, 11.4, 11.7], "RPBE": [-0.52, 0.29, 10.8, 11.2, 11.5], "bonds_at_the_saddle": "C–H 1.58 Å", "log10_prefactor": 13.7}, {"step": "CH3C(C)(CH3)NH2* → CH3C(C)CH3* + NH2*", "times": "5", "rev-vdW-DF2": [0.97, 4.0, 5.7, 6.8], "r²SCAN+rVV10": [-0.44, 1.0, 3.6, 5.4, 6.6], "optB88-vdW": [-0.38, 0.95, 4.1, 5.8, 7.0], "RPBE": [-0.31, 1.05, 3.1, 4.9, 6.2], "bonds_at_the_saddle": "C–N 2.08 Å", "log10_prefactor": 14.2}, {"step": "CH3C(C)CH3* → CH3C(C)CH2* + H*", "times": "5", "rev-vdW-DF2": [-0.27, 0.71, 6.5, 7.6, 8.3], "r²SCAN+rVV10": [0.73, 6.3, 7.4, 8.2], "optB88-vdW": [-0.12, 0.83, 5.3, 6.5, 7.5], "RPBE": [-0.04, 0.87, 4.8, 6.2, 7.2], "bonds_at_the_saddle": "C–H 1.57 Å", "log10_prefactor": 13.8}, {"step": "CH3C(C)CH2* → CH3C(C)CH* + H*", "times": "5", "rev-vdW-DF2": [-0.24, 0.34, 10.6, 11.1, 11.4], "r²SCAN+rVV10": [-0.27, 0.34, 10.6, 11.0, 11.4], "optB88-vdW": [-0.2, 0.38, 10.1, 10.7, 11.1], "RPBE": [-0.22, 0.36, 10.4, 10.9, 11.2], "bonds_at_the_saddle": "C–H 1.59 Å", "log10_prefactor": 14.0}, {"step": "CH3C(C)CH* → CH3C(C)C* + H*", "times": "5", "rev-vdW-DF2": [0.07, 0.63, 7.6, 8.6, 9.3], "r²SCAN+rVV10": [0.05, 0.65, 7.5, 8.5, 9.2], "optB88-vdW": [0.16, 0.71, 6.8, 7.9, 8.7], "RPBE": [0.14, 0.7, 6.9, 8.0, 8.7], "bonds_at_the_saddle": "C–H 1.66 Å", "log10_prefactor": 14.2}, {"step": "CH3C(C)C* → CH3CC* + C*", "times": "5", "rev-vdW-DF2": [-0.26, 0.82, 5.0, 6.5, 7.6], "r²SCAN+rVV10": [-0.4, 0.82, 5.1, 6.6, 7.6], "optB88-vdW": [-0.23, 0.82, 5.0, 6.5, 7.6], "RPBE": [-0.21, 0.84, 4.9, 6.4, 7.5], "bonds_at_the_saddle": "C–C 2.05 Å", "log10_prefactor": 13.8}, {"step": "PF* → F* + P*", "times": "15", "rev-vdW-DF2": [0.04, 0.87, 4.0, 5.6, 6.7], "r²SCAN+rVV10": [-0.04, 0.96, 3.0, 4.8, 6.0], "optB88-vdW": [-0.01, 0.82, 4.6, 6.1, 7.1], "RPBE": [0.21, 0.98, 2.9, 4.7, 5.9], "bonds_at_the_saddle": "F–P 2.16 Å", "log10_prefactor": 13.3}, {"step": "NH2* → NH* + H*", "times": "5", "rev-vdW-DF2": [-0.68, 0.69, 7.2, 8.2, 9.0], "r²SCAN+rVV10": [-0.77, 0.69, 7.2, 8.2, 9.0], "optB88-vdW": [-0.62, 0.75, 6.6, 7.7, 8.5], "RPBE": [-0.55, 0.79, 6.1, 7.3, 8.2], "bonds_at_the_saddle": "N–H 1.36 Å", "log10_prefactor": 14.3}, {"step": "NH* → H* + N*", "times": "5", "rev-vdW-DF2": [-0.18, 1.07, 3.3, 5.1, 6.3], "r²SCAN+rVV10": [-0.25, 1.1, 3.0, 4.8, 6.1], "optB88-vdW": [-0.13, 1.12, 2.9, 4.7, 6.0], "RPBE": [-0.15, 1.09, 3.2, 5.0, 6.2], "bonds_at_the_saddle": "N–H 1.44 Å", "log10_prefactor": 14.5}, {"step": "CH3CC* + H* → CH3CCH*", "times": "5", "rev-vdW-DF2": [0.12, 0.76, 5.4, 6.8, 7.8], "r²SCAN+rVV10": [0.2, 0.81, 4.8, 6.3, 7.4], "optB88-vdW": [0.07, 0.75, 5.4, 6.8, 7.8], "RPBE": [0.08, 0.75, 5.5, 6.9, 7.9], "bonds_at_the_saddle": "C–H 1.59 Å", "log10_prefactor": 13.5}, {"step": "CH3CCH* → CH3CCH(g)", "times": "5", "rev-vdW-DF2": [3.1, 3.1, -15.6, -9.9, -5.9], "r²SCAN+rVV10": [3.38, 3.38, -18.5, -12.3, -8.0], "optB88-vdW": [2.91, 2.91, -13.5, -8.2, -4.5], "RPBE": [2.11, 2.11, -5.0, -1.2, 1.5], "log10_prefactor": 17.4}, {"step": "C* + H* → CH*", "times": "5", "rev-vdW-DF2": [-0.05, 0.79, 4.9, 6.4, 7.5], "r²SCAN+rVV10": [0.04, 0.86, 4.2, 5.8, 7.0], "optB88-vdW": [-0.11, 0.79, 5.0, 6.4, 7.5], "RPBE": [-0.12, 0.78, 5.1, 6.6, 7.6], "bonds_at_the_saddle": "C–H 1.62 Å", "log10_prefactor": 13.4}, {"step": "CH* + N* → HCN*", "times": "5", "rev-vdW-DF2": [1.1, 1.74, -5.2, -1.9, 0.4], "r²SCAN+rVV10": [1.22, 1.9, -6.9, -3.3, -0.8], "optB88-vdW": [1.12, 1.76, -5.4, -2.1, 0.2], "RPBE": [1.07, 1.7, -4.8, -1.6, 0.6], "bonds_at_the_saddle": "C–N 1.88 Å", "log10_prefactor": 13.4}, {"step": "HCN* → HCN(g)", "times": "5", "rev-vdW-DF2": [2.05, 2.05, -4.6, -0.9, 1.7], "r²SCAN+rVV10": [2.3, 2.3, -7.3, -3.1, -0.2], "optB88-vdW": [1.86, 1.86, -2.7, 0.7, 3.1], "RPBE": [1.21, 1.21, 4.3, 6.4, 8.0], "log10_prefactor": 17.1}, {"step": "F* + H* → HF*", "times": "15", "rev-vdW-DF2": [0.79, 1.14, 1.8, 3.9, 5.3], "r²SCAN+rVV10": [0.95, 1.31, 0.1, 2.4, 4.1], "optB88-vdW": [0.78, 1.16, 1.6, 3.7, 5.2], "RPBE": [0.57, 1.05, 2.9, 4.7, 6.1], "bonds_at_the_saddle": "F–H 1.29 Å", "log10_prefactor": 13.9}, {"step": "HF* → HF(g)", "times": "15", "rev-vdW-DF2": [0.22, 0.22, 11.9, 12.2, 12.3], "r²SCAN+rVV10": [0.33, 0.33, 10.7, 11.2, 11.5], "optB88-vdW": [0.23, 0.23, 11.7, 12.0, 12.2], "RPBE": [-0.04, 0.0, 13.0, 13.1, 13.1], "log10_prefactor": 14.1}, {"step": "H* + P* → PH*", "times": "5", "rev-vdW-DF2": [0.6, 0.72, 5.9, 7.3, 8.2], "r²SCAN+rVV10": [0.63, 0.82, 4.9, 6.4, 7.5], "optB88-vdW": [0.57, 0.71, 6.1, 7.4, 8.3], "RPBE": [0.51, 0.65, 6.7, 7.9, 8.8], "bonds_at_the_saddle": "P–H 1.91 Å", "log10_prefactor": 13.6}, {"step": "PH* + H* → PH2*", "times": "5", "rev-vdW-DF2": [0.68, 0.91, 2.8, 4.6, 5.8], "r²SCAN+rVV10": [0.76, 0.99, 2.0, 3.9, 5.2], "optB88-vdW": [0.69, 0.83, 3.6, 5.2, 6.4], "RPBE": [0.66, 0.81, 3.8, 5.4, 6.5], "bonds_at_the_saddle": "P–H 1.45 Å", "log10_prefactor": 12.6}, {"step": "PH2* + H* → PH3*", "times": "5", "rev-vdW-DF2": [1.2, 1.25, -2.1, 0.5, 2.4], "r²SCAN+rVV10": [1.35, 1.39, -3.6, -0.7, 1.4], "optB88-vdW": [0.98, 1.06, -0.1, 2.2, 3.8], "RPBE": [0.95, 1.06, 0.0, 2.3, 3.9], "bonds_at_the_saddle": "P–H 1.44 Å", "log10_prefactor": 11.5}, {"step": "PH3* → PH3(g)", "times": "5", "rev-vdW-DF2": [1.64, 1.64, -1.2, 1.6, 3.6], "r²SCAN+rVV10": [1.85, 1.85, -3.4, -0.2, 2.0], "optB88-vdW": [1.61, 1.61, -0.8, 1.9, 3.8], "RPBE": [1.07, 1.07, 4.9, 6.6, 7.9], "log10_prefactor": 16.0}]}]}, "competing_reactions": {"fastest_steps_of_each_reactant_and_ligand": {"Ru(PF3)5*": [{"step": "Ru(PF3)5* → Ru(PF3)5(g)", "rev-vdW-DF2": [0.51, 0.51, 13.0, 13.1, 13.1], "r²SCAN+rVV10": [0.79, 0.79, 10.0, 11.2, 12.1], "optB88-vdW": [0.74, 0.74, 10.5, 11.6, 12.4], "RPBE": [-0.42, 0.0, 13.0, 13.1, 13.1], "log10_prefactor": 17.5}, {"step": "Ru(PF3)5* → Ru(PF3)4* + PF3*", "values": "as above"}], "(CH3)3CNH2*": [{"step": "(CH3)3CNH2* → CH3C(CH2)(CH3)NH2* + H*", "values": "as above"}, {"step": "(CH3)3CNH2* → (CH3)3CNH2(g)", "rev-vdW-DF2": [1.44, 1.44, 2.4, 4.9, 6.7], "r²SCAN+rVV10": [1.65, 1.65, 0.2, 3.1, 5.1], "optB88-vdW": [1.48, 1.48, 1.9, 4.5, 6.3], "RPBE": [0.3, 0.3, 13.0, 13.1, 13.1], "log10_prefactor": 17.6}], "PF3*": [{"step": "PF3* → PF2* + F*", "values": "as above"}, {"step": "PF3* → PF3(g)", "rev-vdW-DF2": [1.81, 1.81, -1.8, 1.3, 3.5], "r²SCAN+rVV10": [2.24, 2.24, -6.4, -2.5, 0.3], "optB88-vdW": [1.8, 1.8, -1.7, 1.5, 3.6], "RPBE": [1.21, 1.21, 4.6, 6.6, 8.0], "log10_prefactor": 17.2}]}, "the_precursor_alone": {"about": "One dose and purge of the precursor on the clean face at 400 °C, in rev-vdW-DF2's simulation.", "gases_given_off_less_taken_up_per_nm2": {"Ru(PF3)5(g)": -0.051}, "left_on_each_nm2": {"F*": 0.75, "P*": 0.24}, "one_of_its_routes": "Ru(PF3)5(g) → Ru(s) + 15 F* + 5 P*", "steps": [{"step": "Ru(PF3)5(g) → Ru(PF3)5*", "values": "as above"}, {"step": "Ru(PF3)5* → Ru(PF3)4* + PF3*", "values": "as above"}, {"step": "Ru(PF3)4* → Ru(PF3)3* + PF3*", "values": "as above"}, {"step": "Ru(PF3)3* → Ru(PF3)2* + PF3*", "values": "as above"}, {"step": "Ru(PF3)2* → Ru(PF3)* + PF3*", "values": "as above"}, {"step": "Ru(PF3)* → Ru* + PF3*", "values": "as above"}, {"step": "PF3* → PF2* + F*", "times": "5", "values": "as above"}, {"step": "PF2* → PF* + F*", "times": "5", "values": "as above"}, {"step": "PF* → F* + P*", "times": "5", "values": "as above"}, {"step": "Ru* → Ru(s)", "values": "as above"}]}, "by_thermodynamics": {"about": "Each reactant's most favourable overall reaction by itself or with the film, whatever its rate, among the calculated solids and this network's gases, by rev-vdW-DF2's free energy at 300 °C.", "Ru(PF3)5": {"reaction": "Ru(PF3)5(g) → Ru(s) + 5 PF3(g)", "electronic energy, and free energy at 200, 300 and 400 °C with each gas at 1 bar, in eV": {"rev-vdW-DF2": [2.3, -1.19, -1.85, -2.49], "r²SCAN+rVV10": [3.52, 0.03, -0.62, -1.26], "optB88-vdW": [2.31, -1.18, -1.83, -2.47], "RPBE": [1.59, -1.9, -2.55, -3.19]}, "agreement": "The functionals agree on the sign at 300 °C, where they differ by up to 1.93 eV, or 113% of its mean size."}, "(CH3)3CNH2": {"reaction": "(CH3)3CNH2(g) → 5/4 C(s) + 1/2 N2(g) + 11/4 CH4(g)", "electronic energy, and free energy at 200, 300 and 400 °C with each gas at 1 bar, in eV": {"rev-vdW-DF2": [-0.53, -2.19, -2.48, -2.77], "r²SCAN+rVV10": [-0.49, -2.15, -2.44, -2.73], "optB88-vdW": [-0.62, -2.29, -2.58, -2.87], "RPBE": [-0.92, -2.58, -2.88, -3.17]}, "agreement": "The functionals agree on the sign at 300 °C, where they differ by up to 0.44 eV, or 17% of its mean size."}}, "decomposition_in_the_gas": {"method": "Single points in Gaussian bases in our DFT code, on PBE0-D3(BJ) structures, for the single steps that a search with the learned potential OrbMol-v2 found likeliest. Saddles have transition-state theory's rates, and bonds that break without one a ceiling, from rejoining at every collision. The rates are for 10 Pa of the vapour in 100 Pa of N2, and are forward ones alone, so less is lost where the products rejoin. Surfaces, chains and routes of several steps aren't counted, and can be far faster. Against 5 measured rates of silanes' and aluminium alkyls' eliminations at high pressure, the rates were off by a mean factor of 18.1 in ωB97M-V, 19.8 in PBE0-D3(BJ) and 86.0 in r²SCAN-D4. As free-energy barriers, in ωB97M-V, 8 differences between them of over 0.2 eV (0.68 on average) were 29% off, and 100% had the right sign. So ωB97M-V missed our pass mark (tenfold, with differences under 50% off and 85% right in sign). No transition metal's rate was checked, nor the slowing at low pressure. These rates aren't in the simulation.", "Ru(PF3)5": {"fastest_at_400_°C": "Ru(PF3)5 → Ru(PF3)4 + PF3", "log10 of a ceiling on the calculated channels' forward rate per second at 200, 300 and 400 °C": {"ωB97M-V": [0.1, 3.6, 5.9], "PBE0-D3(BJ)": [-0.6, 3.0, 5.4], "r²SCAN-D4": [-0.4, 3.1, 5.6], "ωB97M(2)": [-1.1, 2.5, 5.1], "CCSD(T)": [0.0, 3.5, 5.9]}}, "(CH3)3CNH2": {"fastest_at_400_°C": "(CH3)3CNH2 → CH3C(CH3)NH2 + CH3", "log10 of a ceiling on the calculated channels' forward rate per second at 200, 300 and 400 °C": {"ωB97M-V": [-17.9, -11.6, -7.0], "PBE0-D3(BJ)": [-16.1, -9.9, -5.6], "r²SCAN-D4": [-13.8, -7.9, -3.9], "ωB97M(2)": [-18.6, -12.3, -7.6], "CCSD(T)": [-18.3, -11.8, -7.1]}}}}, "simulated_growth": {"about": "Simulated every 25 °C. Growth is the metal's atoms a nm² in the last cycle, and counts from 0.15. It's unlimited, as in chemical vapour deposition, if it's over 30 or if a dose of the precursor by itself still deposits over a quarter as much after 200 to 1,900 s of it, on the shared steps, which lack any traps or routes that this cycle's add. That deposit may then still be changing, by tenfold or more. What one reactant deposits otherwise is named at about that share, and etching is a net loss of the metal. Such rates assume an endless supply of gas. Self-limited growth needn't be saturated, since the cycle may clear the residues that stop a reactant by itself. A window is where growth is self-limited, the metal's share of the deposit is within 9 at.% of the film's, the precursor doesn't go on depositing with its residues, and no foreign solid is named. One is named only if it's favoured at the end of every dose (in unlimited growth, of the precursor's), among the elements and the incomplete set of compounds, nearly all binary, that were calculated. The face also has to hold over one atom a nm² of each of its foreign elements, even if only in whole ligands, so a solid may be favoured within a window too. Of several, the one that gains most for each of its atoms is named, though another may be more stable. All four functionals put every checked deposition from a halide, a carbonyl or RuO4 too far uphill, by about half of its enthalpy's mean size, so a lack of growth, or etching, may be false even where they agree.", "rev-vdW-DF2": {"outcomes": {"50 to 650 °C": "no growth of Ru, with solid C favoured"}, "°C": [100, 150, 200, 250, 300, 350, 400], "Ru in a cycle": [0, 0, 0, 0, 0, 0, 0], "Ru from the precursor alone": [0, 0, 0, 0, 0, 0, 0.0098], "at_400_°C_where_the_cycles_give_no_growth": {"left_on_each_nm2": {"C2*": 6.1, "N*": 1.7, "P*": 0.19, "C*": 0.074}}}, "r²SCAN+rVV10": {"outcomes": {"50 to 650 °C": "no growth of Ru, with solid C favoured"}, "°C": [100, 150, 200, 250, 300, 350, 400], "Ru in a cycle": [0, 0, 0, 0, 0, 0, 0], "Ru from the precursor alone": [0, 0, 0, 0, 0.005, 0.017, 0.05], "at_400_°C_where_the_cycles_give_no_growth": {"left_on_each_nm2": {"C2*": 5.1, "N*": 2.8, "PF*": 1.8, "P*": 0.099}}}, "optB88-vdW": {"outcomes": {"50 to 650 °C": "no growth of Ru, with solid C favoured"}, "°C": [100, 150, 200, 250, 300, 350, 400], "Ru in a cycle": [0, 0, 0, 0, 0, 0, 0], "Ru from the precursor alone": [0, 0, 0, 0.0085, 0.038, 0.11, 0.23], "at_400_°C_where_the_cycles_give_no_growth": {"left_on_each_nm2": {"C2*": 5.8, "N*": 1.8, "P*": 0.27, "PF*": 0.16}}}, "RPBE": {"outcomes": {"50 to 200 °C": "no growth of Ru", "225 to 650 °C": "no growth of Ru, with solid C favoured"}, "°C": [100, 150, 200, 250, 300, 350, 400], "Ru in a cycle": [0, 0, 0, 0, 0, 0, 0], "Ru from the precursor alone": [0, 0, 0, 0, 0, 0, 0], "at_400_°C_where_the_cycles_give_no_growth": {"left_on_each_nm2": {"C*": 3.0, "N*": 0.73}}}, "rev-vdW-DF2, if every adsorbate crowds every other": {"50 to 650 °C": "no growth of Ru, with solid C favoured"}}, "one_simulated_cycle": {"about": "Cycle 100 of rev-vdW-DF2's simulation at 400 °C, on each nm². Only the largest amounts are given.", "doses": [{"dose": "Ru(PF3)5", "gases_given_off_less_taken_up": {}, "left_after_its_purge": {"C2*": 6.1, "N*": 1.7, "P*": 0.19, "C*": 0.075, "PF*": 0.061}}, {"dose": "(CH3)3CNH2", "gases_given_off_less_taken_up": {"H2(g)": 0.0073}, "left_after_its_purge": {"C2*": 6.1, "N*": 1.7, "P*": 0.19, "C*": 0.074, "PF*": 0.061}}]}, "simulated_window_up_to_400_°C": {"rev-vdW-DF2": "none", "r²SCAN+rVV10": "none", "optB88-vdW": "none", "RPBE": "none", "agreement": "No functional has one.", "rev-vdW-DF2, if every adsorbate crowds every other": "none"}}